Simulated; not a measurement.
{"formula": "ZrNb5C5", "space_group": "C2/m", "property": "relaxed structure and formation energy", "method": {"name": "r²SCAN", "program": "dft", "known_error": "On alloys and other crystals with few anions or none in our tests, it missed measured formation enthalpies by 0.05 eV per atom and volumes by 1.5% on average. Its competing phases and elements may have used any of our builds. Put on one zero, their energies agreed within 0.13 meV per atom in nine of ten, but about one magnetic run in fifty ended in another state."}, "notes": ["A learned potential took the relaxation's first steps, and DFT finished it. No distortion of lower symmetry was looked for, except any that an order of spins or orbitals brings, so the crystal may be unstable against one.", "The hull is built from a list of measured and predicted phases of these elements, in the same method. Most of those were relaxed by a learned potential and then loosely by DFT, which in a few left the potential's cell as it was.", "In our tests the cohesive energies of 22 transition metals missed by 0.4 eV per atom on average, and a compound carries its elements' errors in proportion.", "The states at the Fermi level are averaged over about 0.1 eV.", "A label such as Nb1 counts that element's sites, in the structure's order.", "The formation energy is relative to ω-Zr (lower in r²SCAN than its usual form), bcc Nb and graphite.", "Our list of phases has no other structure of this formula, so none was compared."], "structure": {"cell": {"a": 10.04, "b": 4.536, "c": 6.342, "beta": 108.6}, "sites": [["Zr", "2a", 0, 0, 0], ["Nb", "2c", 0, 0, 0.5], ["Nb", "4i", 0.3256, 0, 0.6682], ["Nb", "4i", 0.3288, 0, 0.1599], ["C", "2b", 0, 0.5, 0], ["C", "4i", 0.1682, 0, 0.34], ["C", "4i", 0.1708, 0, 0.8312]], "relaxed_in": "r²SCAN", "before_relaxation": {"source": "a calculated one from the Alexandria database", "space_group": "C2/m", "cell": {"a": 10.092, "b": 4.554, "c": 6.371, "beta": 108.51}, "sites": [["Zr", "2a", 0, 0, 0], ["Nb", "2c", 0, 0, 0.5], ["Nb", "4i", 0.3251, 0, 0.668], ["Nb", "4i", 0.3289, 0, 0.1593], ["C", "2b", 0, 0.5, 0], ["C", "4i", 0.1679, 0, 0.3398], ["C", "4i", 0.1705, 0, 0.831]]}}, "values": {"formation_energy_eV_per_atom": -0.71, "energy_above_hull_meV_per_atom": 49, "cohesive_energy_eV_per_atom": 7.61, "band_gap_eV": 0.0, "states_at_fermi_level_per_eV_per_atom": 0.33, "unenhanced_sommerfeld_coefficient_mJ_per_K2_per_mol_of_atoms": 0.77, "density_g_per_cm3": 7.47, "volume_Å3_per_atom": 12.44, "magnetic_order": "none", "dimensions_of_bonding": 3, "is_polar": false, "nearest_neighbours_Å": {"Nb–C": 2.12, "Zr–C": 2.27}, "neighbours": {"Zr": "6 C (2 at 2.27, 2 at 2.28 and 2 at 2.29 Å) and 12 Nb at 3.13 to 3.21 Å [ZrC₆ octahedron]", "Nb1": "4 C (2 at 2.23 and 2 at 2.25 Å), 10 Nb (2 at 3.10, 4 at 3.22 and 4 at 3.25 Å) and 2 Zr at 3.17 Å", "Nb2": "5 C (1 at 2.12, 1 at 2.17 and 3 at 2.27 Å), 10 Nb at 3.10 to 3.29 Å and 2 Zr at 3.21 Å", "Nb3": "5 C at 2.18 to 2.27 Å, 9 Nb at 3.11 to 3.29 Å and 3 Zr (1 at 3.13 and 2 at 3.20 Å)", "C1": "4 Nb (2 at 2.26 and 2 at 2.27 Å) and 2 Zr at 2.27 Å", "C2 and C3": "5 Nb at 2.12 to 2.27 Å and 1 Zr at 2.28 to 2.29 Å"}, "lowest_mixture_of_other_formulas": [{"formula": "Zr3Nb6C8", "space_group": "P-31m", "share_of_atoms": 0.515, "formation_energy_eV_per_atom": -0.828, "structure_is_from": "our own calculations"}, {"formula": "Nb6C5", "space_group": "P3_112", "share_of_atoms": 0.417, "formation_energy_eV_per_atom": -0.702, "structure_is_by_analogy": true}, {"formula": "Nb2C", "space_group": "Pnma", "share_of_atoms": 0.068, "formation_energy_eV_per_atom": -0.591, "structure_is_from": "the Materials Project"}], "energy_above_that_mixture_meV_per_atom": 49}, "notes_on_the_results": {"notes": ["Through its 6 C, Zr shares edges with 12 Nb, and corners with 2 Zr (Zr–C–Zr 180°) and 4 Nb. Through its 4 C, Nb1 shares edges with 2 Zr and 2 Nb, and corners with 12 Nb (Nb–C–Nb 91 to 177°). Through its 5 C, Nb2 shares edges with 2 Zr and 6 Nb, and corners with 2 Zr and 7 Nb (Nb–C–Nb 92 to 180°). Through its 5 C, Nb3 shares edges with 3 Zr and 5 Nb, and corners with 9 Nb (Nb–C–Nb 91 to 180°).", "No lower state came from starting with parallel or opposed spins."]}, "run_times": {"relaxation_and_ground_state": ["The learned potential PET-MAD, first guess at the structure, which DFT may not use (11 atoms): 13 s on 4 vCPUs (Intel Xeon).", "r²SCAN single point, 10 runs: from 7 s (11 atoms, 72 k-points, spin-polarised) to 41 s (22 atoms, 120 k-points, spin-polarised, light settings) on 4 vCPUs, summing to 3.4 min.", "r²SCAN single point (22 atoms, 144 k-points, spin-polarised, light settings): 3 s on one H100 GPU.", "r²SCAN relaxation (11 atoms, 288 k-points, 5 steps): 26 s on 4 vCPUs (Intel Xeon Platinum 8488C).", "r²SCAN single point with band energies (11 atoms, 288 k-points, bands at 463 k-points): 67 s on 4 vCPUs (Intel Xeon Platinum 8488C).", "Together these used 21 vCPU-minutes and 3 s of an H100."]}}